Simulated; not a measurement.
{"formula": "Rb3PuF7", "space_group": "Cm", "property": "magnetic ground state among collinear orders", "method": {"name": "r²SCAN+U (U = 1 eV on Pu)", "program": "dft", "known_error": "Our tests don't give its error for the magnetic order of a compound of Np or Pu, and it can choose the wrong order, or give one to a crystal that really has none."}, "notes": ["The moments are spins alone, and a site's is that within a sphere whose radius is about 0.4 of its atom's shortest bond.", "The values with spin–orbit coupling rest on a further run, with no atom moved and the spins started along c. All the others leave it out. A small change in an actinide's spin doesn't show that the coupling matters little.", "The moments on plutonium are the spins alone, without the orbital moment, which opposes the spin and is usually as large or larger. The real moments on plutonium, and their order, may be quite different, or they may vanish.", "With spin–orbit coupling a gap in r²SCAN+U is usually too narrow, so it needn't be nearer the real one than the gap without."], "caution": "Some of these results are doubtful; see the notes after them.", "structure": {"cell": {"a": 9.001, "b": 8.609, "c": 7.395, "beta": 125.09}, "sites": [["Rb", "2a", 0, 0, 0], ["Rb", "4b", 0.0018, 0.265, 0.5155], ["Pu", "2a", 0.4575, 0, 0.9824], ["F", "2a", 0.1517, 0, 0.7632], ["F", "2a", 0.3699, 0, 0.2093], ["F", "2a", 0.6309, 0, 0.8573], ["F", "4b", 0.1233, 0.3143, 0.2246], ["F", "4b", 0.3748, 0.214, 0.7781]], "relaxed_in": "r²SCAN+U (U = 1 eV on Pu)", "starting_structure": "a calculated one from the Alexandria database"}, "values": {"magnetic_order": "ferromagnetic", "kind_of_order_is_decided_in_this_method": false, "net_moment_μB_per_formula_unit": 4.0, "magnetisation_T": 0.2, "site_moments_μB": {"Pu": 3.54}, "with_spin_orbit": {"sizes_of_spin_moments_μB": {"Pu": 3.39}, "net_spin_moment_μB_per_formula_unit": 3.85}, "without_it_on_the_same_k_points": {"sizes_of_spin_moments_μB": {"Pu": 3.54}, "net_spin_moment_μB_per_formula_unit": 4.0}, "list_of_orders": [{"order": "spins opposed in all of the Pu–Pu pairs at 6.23 Å and none at 7.40 Å", "energy_meV_per_magnetic_atom": -0.1}, {"order": "parallel spins", "energy_meV_per_magnetic_atom": 0}, {"order": "spins opposed in half of the Pu–Pu pairs at 6.23 Å and all at 7.40 Å", "energy_meV_per_magnetic_atom": 0.0}, {"order": "spins opposed in none of the Pu–Pu pairs at 6.23 Å and all at 7.40 Å", "energy_meV_per_magnetic_atom": 0.0}]}, "ground_state": {"method": "r²SCAN+U", "program": "dft", "energy_above_hull_meV_per_atom": 3}, "notes_on_the_results": {"notes": ["By their coarse meshes of k-points, the list's energies can be several meV off.", "The lowest orders that were compared lie within 1 meV per magnetic atom of each other, so in this method the crystal would order only below about 10 K, if at all, unless other pairs of spins couple more strongly.", "The magnetic order is undecided, since the lowest states are too close to rank with confidence. One of them has opposed spins and no net moment, and the values are for another.", "This is the lowest state found from six collinear starts. The list's distances and energies, per Pu, are from rougher runs with fewer k-points, on the structure relaxed from parallel spins. With the full k-points, and relaxed only where that promised a gain, the best other state lies within 0.1 meV per Pu of it. The list leaves out further states, from 0.0 up.", "The electrons with a U may settle in several states, and this is the lowest that a search found in this cell."]}}